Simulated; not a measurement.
{"material": "amorphous Si₆₂Al₃₈ oxynitride with 15% N", "nominal_atomic_percent": {"Al": 14.16, "N": 9.41, "O": 53.33, "Si": 23.1}, "how_its_cells_were_made": "The learned potential PET-MAD-S 1.6 cooled 6 melts of about 102 atoms (starting temperature 3800 to 4400 K) at 85 to 98 K/ps, with its pressure corrected to DFT's, to 45% of their starting temperature, and then to 300 K in a few ps. VASP, in r²SCAN+rVV10 without spin, then relaxed each glass's atoms and volume at 0 K. Springs kept the hot anions from pairing. So fast a quench leaves more disorder than a real glass has, and the composition may really crystallise or unmix.", "cell": "Number 3 of 6. One cell's values scatter about the glass's.", "atoms_in_the_cell": {"Al": 14, "N": 10, "O": 54, "Si": 24}, "structure": {"method": "A learned potential's quench, last relaxed in r²SCAN+rVV10 by our DFT code.", "cubic_cell_side_angstrom": 11.38, "positions_angstrom": {"Al": [[10.56, 4.71, 3.97], [0.74, 0.23, 4.47], [5.98, 0.49, 8.25], [0.75, 9.09, 6.72], [10.57, 3.73, 7.97], [5.78, 7.56, 6.68], [5.63, 9.72, 2.65], [8.37, 5.96, 0.18], [6.31, 9.03, 9.32], [5.62, 10.2, 5.55], [8.36, 8.63, 11.21], [1.09, 6.62, 2.53], [4.74, 8.96, 0.04], [8.52, 7.53, 8.53]], "N": [[4.11, 5.62, 1.07], [4.4, 8.76, 9.43], [4.97, 10.35, 1.13], [0.49, 9.81, 4.97], [3.47, 8.01, 0.92], [7.9, 2.19, 10.65], [2.81, 6.65, 3.29], [4.39, 6.66, 7.58], [5.5, 7.86, 2.92], [10.96, 7.63, 3.08]], "O": [[8.75, 10.6, 7.07], [4.71, 4.2, 6.17], [6.55, 8.66, 11.02], [6.61, 8.84, 5.25], [3.73, 1.06, 2.33], [3.48, 0.63, 11.05], [10.08, 2.87, 3.85], [4.13, 11.3, 8.42], [4.68, 1.82, 4.7], [8.94, 9.13, 9.35], [7.21, 10.3, 2.96], [2.7, 2.06, 9.04], [4.8, 10.68, 4.07], [3.17, 3.83, 4.06], [8.94, 7.38, 1.15], [5.37, 1.7, 9.47], [9.36, 4.62, 11.26], [11.09, 9.85, 7.92], [9.89, 2.79, 9.48], [0.14, 0.88, 2.89], [9.22, 7.3, 7.02], [5.38, 6.29, 10.11], [5.58, 3.84, 10.8], [8.53, 1.23, 5.29], [2.27, 9.47, 7.55], [8.89, 0.85, 2.39], [2.84, 2.46, 6.41], [4.79, 9.35, 6.85], [10.36, 5.42, 5.49], [8.79, 10.05, 0.78], [8.17, 7.39, 3.68], [0.7, 3.03, 7.83], [9.62, 5.38, 2.68], [9.63, 3.04, 6.67], [0.41, 7.4, 6.61], [9.73, 9.97, 3.29], [6.85, 5.56, 0.85], [6.12, 6.49, 5.31], [6.34, 0.19, 6.46], [9.62, 0.26, 9.29], [5.68, 1.57, 0.72], [2.82, 6.55, 10.0], [6.84, 7.94, 8.06], [2.52, 5.58, 5.8], [6.69, 10.67, 9.15], [1.31, 6.3, 0.84], [7.71, 1.49, 7.96], [10.25, 2.47, 1.0], [10.57, 5.43, 8.1], [11.21, 1.2, 5.58], [2.98, 4.45, 8.11], [8.42, 6.97, 10.17], [0.89, 5.07, 3.58], [2.45, 0.42, 4.54]], "Si": [[10.55, 6.39, 6.77], [6.21, 2.39, 10.85], [9.67, 10.26, 8.41], [10.24, 1.71, 2.46], [4.12, 7.05, 2.23], [2.79, 6.56, 0.26], [8.73, 1.56, 9.29], [4.47, 0.51, 1.0], [3.73, 9.63, 8.08], [2.26, 3.04, 7.81], [2.44, 5.29, 4.21], [4.19, 6.96, 9.23], [9.37, 3.08, 11.14], [8.61, 10.61, 2.27], [3.78, 1.09, 9.57], [3.84, 0.67, 3.88], [3.88, 3.08, 5.32], [9.94, 2.11, 5.42], [3.69, 5.29, 6.91], [6.63, 7.53, 4.18], [9.39, 6.98, 2.68], [10.92, 9.09, 3.87], [5.46, 5.34, 0.09], [7.97, 0.51, 6.58]]}}, "density": {"method": "The volume that VASP's r²SCAN+rVV10 gave after the learned potential's quench.", "known_error": "It was 4% from the measured density (root mean square) in 45 oxide glasses and dense films.", "caution": "Some of these results are doubtful; see the notes after them.", "g_per_cm3": 2.32, "notes_on_the_results": {"caution": ["In this cell, 7.3% of the volume lies over 2.2 Å from any atom, where another cell of this glass has 1%. Such holes can put the density, the conductivity and the dielectric constants far under a dense film's."]}}, "thermal_conductivity": {"method": "Calculated by the harmonic theory of Allen and Feldman, in r²SCAN+rVV10 without spin, by our plane-wave PAW DFT code. That relaxed the cell's atoms again at its volume, to 0.003 eV/Å, and found its force constants by perturbation theory, at 500 eV and Γ. They were interpolated to 4×4×4 wavevectors, with the long-ranged forces of the Born charges. A mode's diffusivity sums its couplings to the others by the heat flux, and we gave that sum's delta function a Gaussian's standard deviation of 1.5 meV, which is four spacings of the lower half of the modes. The modes have Bose–Einstein statistics, and the structure is frozen at every temperature. Anharmonicity, the long free paths of sound waves, any electrons' heat and a film's interfaces are left out.", "known_error": "It usually reads low, and it failed its check on films. For about 55 bulk oxide glasses at room temperature, it gave a median 0.8 of the measured value, and 0.65 to 1.1 for eight in ten. About a quarter of those were measured as diffusivities, which we multiplied by our own heat capacities. For 19 oxide and nitride films the median was 0.8 too, but that range was 0.5 to 1.6, and it predicted the changes between one laboratory's films no better than assuming none. In–Zn and In–Ga–Zn oxides read 0.45 to 0.75, and no oxide of Hf or Zr could be checked. Other temperatures are nearly unchecked, and the cold values can be much lower still, as Si₃N₄'s was at 100 K.", "at_300_k_w_per_m_k": 0.871, "along_x_y_and_z_at_300_k_w_per_m_k": [0.745, 0.9, 0.968], "by_temperature_w_per_m_k": {"100 K": 0.406, "150 K": 0.584, "200 K": 0.71, "250 K": 0.802, "300 K": 0.871, "400 K": 0.964, "500 K": 1.02, "600 K": 1.06}}, "dielectric_response": {"method": "Perturbation theory in r²SCAN+rVV10 by our DFT code, on a shifted 2×2×2 mesh, with the ions' part from the harmonic modes at Γ. One soft mode can dominate that part in a cell.", "known_error": "These weren't themselves checked against measurements. In 356 oxide cells both constants were a median 2% above those of a method in VASP, whose static constant erred by about 25% against measured oxides. That one was 1.6 to 1.8 times too high for five of nine films with much La or Zr, and only 0.4 to 0.6 of the four highest measured constants, those of Nb₂O₅, SrTa₂O₆, LaLuO₃ and a bismuth borate.", "electronic_dielectric_constant": 2.39, "static_dielectric_constant": 4.86, "mean_born_charges_e": {"Al": 2.62, "N": -1.95, "O": -1.67, "Si": 3.05}}, "run_times": ["r²SCAN+rVV10 relaxation, perturbation theory with a field and Allen–Feldman sums in our DFT code (102 atoms): 397 s on 16 vCPUs (AMD EPYC)."]}